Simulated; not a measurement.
{"formula": "Sr2NiIrO6", "space_group": "P2_1/c", "property": "magnetic ground state among collinear orders", "method": {"name": "r²SCAN+U (U = 2.4 eV on Ni)", "program": "dft", "known_error": "On oxides and halides with a U in our tests, it told rightly whether a magnet has a net moment or is an antiferromagnet in 158 of 184, missed measured ordered moments by 0.3 μB on average, and gave an order to 10 of 11 that really have none. Its competing phases and elements may have used one too. Put on one zero, their energies agreed within 0.13 meV per atom in nine of ten, but about one magnetic run in fifty ended in another state."}, "notes": ["The moments are spins alone, and a site's is that within a sphere whose radius is about 0.4 of its atom's shortest bond. That holds only a third to three quarters of a 4d or 5d ion's spin.", "A label such as O1 counts that element's sites, in the structure's order.", "The values with spin–orbit coupling rest on a further run, with no atom moved and the spins started along c. All the others leave it out.", "With spin–orbit coupling a gap in r²SCAN+U is usually too narrow, so it needn't be nearer the real one than the gap without.", "The magnetic orders were compared without spin–orbit coupling, which is strong on Ir, and can change which is lowest."], "caution": "Some of these results are doubtful; see the notes after them.", "values": {"magnetic_order": "antiferromagnetic", "kind_of_order_is_decided_in_this_method": true, "net_moment_μB_per_formula_unit": 0.0, "site_moments_μB": {"Ni": [1.7, -1.7], "Ir": [1.13, -1.13], "O1": [0.21, -0.21], "O2": [0.2, -0.2, 0.16, -0.16], "O3": [0.17, -0.17]}, "with_spin_orbit": {"sizes_of_spin_moments_μB": {"Ni": 1.7, "Ir": 1.07, "O": 0.18}}, "without_it_on_the_same_k_points": {"sizes_of_spin_moments_μB": {"Ni": 1.7, "Ir": 1.13, "O": 0.19}}, "list_of_orders": [{"order": "the ground state's order (spins opposed in 1/3 of the Ir–Ni pairs at 3.94 Å, 3/5 of the Ni–Ni pairs at 5.56 Å and none at 5.59 Å)", "energy_meV_per_magnetic_atom": -11.3}, {"order": "spins opposed in 1/3 of the Ir–Ni pairs at 3.94 Å, 2/5 of the Ni–Ni pairs at 5.56 Å and all at 5.59 Å", "energy_meV_per_magnetic_atom": -9.4}, {"order": "spins opposed in half of the Ir–Ni pairs at 3.94 Å, 3/5 of the Ni–Ni pairs at 5.56 Å and none at 5.59 Å", "energy_meV_per_magnetic_atom": -8.5}, {"order": "parallel spins", "energy_meV_per_magnetic_atom": 0}, {"order": "Ir opposed to Ni (spins opposed in all of the Ir–Ni pairs at 3.94 Å, none of the Ni–Ni pairs at 5.56 Å and none at 5.59 Å)", "energy_meV_per_magnetic_atom": 40}]}, "structure": {"cell": {"a": 5.58, "b": 5.548, "c": 9.641, "beta": 125.27}, "sites": [["Sr", "4e", 0.2525, 0.019, 0.7497], ["Ni", "2a", 0, 0, 0], ["Ir", "2d", 0.5, 0, 0.5], ["O", "4e", 0.2084, 0.0036, 0.2575], ["O", "4e", 0.2591, 0.7177, 0.0263], ["O", "4e", 0.3098, 0.2307, 0.0257]], "relaxed_in": "r²SCAN+U (U = 2.4 eV on Ni)", "starting_structure": "a calculated one from the Alexandria database"}, "ground_state": {"method": "r²SCAN+U", "program": "dft", "energy_above_hull_meV_per_atom": 0}, "notes_on_the_results": {"notes": ["By their coarse meshes of k-points, the list's energies can be several meV off.", "Spins are opposed in 1/3 of the Ir–Ni pairs at 3.93 Å and in half of the Ir–Ir pairs at 5.56 Å. The spins form (010) layers 2.8 Å apart, two up and two down. The pairs that O bridges at over 140° are Ir–O–Ni at 3.93 Å (163 to 164°), 1/3 opposed.", "This is the lowest state found from 21 collinear starts. The list's distances and energies, per Ni or Ir atom, are from rougher runs with fewer k-points, on the structure relaxed from parallel spins. With the two compared states relaxed and with the full k-points, this state lies 14.6 meV per Ni or Ir atom below parallel spins. The list leaves out further states, from −8.1 up.", "In its magnetic order, a distortion shifts atoms by up to 0.02 Å, which is averaged out in the structure that is given.", "The ground state's band edges weren't searched for again with spin–orbit coupling, so its gap with that may be too wide.", "The crystal has moments on Ir, which has no U, and in our tests on such compounds the gap in r²SCAN+U was typically a third of HSE06's."]}}